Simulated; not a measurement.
{"formula": "Zr3WMn8", "space_group": "P1", "property": "relaxed structure and formation energy", "method": {"name": "r²SCAN", "program": "dft", "known_error": "On magnetic metals in our tests, it missed measured formation enthalpies by 0.08 eV per atom and volumes by 2% on average. Its competing phases and elements may have used any of our builds. Put on one zero, their energies agreed within 0.13 meV per atom in nine of ten, but about one magnetic run in fifty ended in another state."}, "notes": ["A learned potential took the relaxation's first steps, and DFT finished it. No distortion of lower symmetry was looked for, except any that an order of spins or orbitals brings, so the crystal may be unstable against one.", "The values with spin–orbit coupling rest on a further run, with no atom moved and the spins started along c. All the others leave it out.", "The hull is built from a list of measured and predicted phases of these elements, in the same method. Most of those were relaxed by a learned potential and then loosely by DFT, which in a few left the potential's cell as it was.", "In our tests the cohesive energies of 22 transition metals missed by 0.4 eV per atom on average, and a compound carries its elements' errors in proportion.", "The states at the Fermi level are averaged over about 0.1 eV.", "A label such as Zr1 counts that element's sites, in the structure's order.", "The formation energy is relative to ω-Zr (lower in r²SCAN than its usual form), bcc W and antiferromagnetic δ-Mn (lower in r²SCAN than its usual form).", "Our list of phases has no other structure of this formula, so none was compared.", "r²SCAN can give a metal moments that are too large, or that the real one lacks, and can choose the wrong order.", "r²SCAN's large moments on Mn made several metals' volumes over 5% too large in our tests."], "caution": "Some of these results are doubtful; see the notes after them.", "structure": {"cell": {"a": 5.113, "b": 5.118, "c": 8.282, "alpha": 89.81, "beta": 89.96, "gamma": 60.42}, "sites": [["Zr", "1a", 0, 0, 0], ["Zr", "1a", 0.0021, 0.9975, 0.6227], ["Zr", "1a", 0.6669, 0.6649, 0.1427], ["W", "1a", 0.6601, 0.6636, 0.5024], ["Mn", "1a", 0.0093, 0.5131, 0.8106], ["Mn", "1a", 0.1859, 0.6599, 0.3195], ["Mn", "1a", 0.1883, 0.1537, 0.3212], ["Mn", "1a", 0.3311, 0.3362, 0.5642], ["Mn", "1a", 0.3337, 0.3351, 0.0621], ["Mn", "1a", 0.5156, 0.0087, 0.81], ["Mn", "1a", 0.5275, 0.5249, 0.8074], ["Mn", "1a", 0.703, 0.1468, 0.3189]], "relaxed_in": "r²SCAN", "before_relaxation": {"source": "a calculated one, made by putting other elements into a structure from the Materials Project or the Crystallography Open Database and relaxing it with the learned potential PET-OMat", "space_group": "P3m1", "cell": {"a": 4.878, "c": 8.041}, "sites": [["Zr", "1a", 0, 0, 0], ["Zr", "1a", 0, 0, 0.3771], ["Zr", "1b", "1/3", "2/3", 0.5095], ["W", "1b", "1/3", "2/3", 0.8777], ["Mn", "1c", "2/3", "1/3", 0.4414], ["Mn", "1c", "2/3", "1/3", 0.9385], ["Mn", "3d", 0.4954, 0.5046, 0.1847], ["Mn", "3d", 0.8374, 0.1626, 0.6969]]}}, "values": {"formation_energy_eV_per_atom": -0.049, "energy_above_hull_meV_per_atom": 79, "cohesive_energy_eV_per_atom": 4.29, "band_gap_eV": 0.0, "states_at_fermi_level_per_eV_per_atom": 0.65, "unenhanced_sommerfeld_coefficient_mJ_per_K2_per_mol_of_atoms": 1.54, "density_g_per_cm3": 7.9, "volume_Å3_per_atom": 15.71, "magnetic_order": "ferrimagnetic", "kind_of_order_is_decided_in_this_method": false, "net_moment_μB_per_formula_unit": 0.45, "formation_energy_with_spin_orbit_eV_per_atom": -0.048, "band_gap_with_spin_orbit_eV": 0.0, "states_at_fermi_level_with_spin_orbit_per_eV_per_atom": 0.66, "dimensions_of_bonding": 3, "is_polar": true, "nearest_neighbours_Å": {"Mn–Mn": 2.43, "W–Mn": 2.79, "Zr–Mn": 2.85}, "neighbours": {"Zr1": "12 Mn at 2.92 to 3.09 Å and 4 Zr (1 at 3.12, 1 at 3.18 and 2 at 3.19 Å)", "Zr2": "12 Mn at 2.85 to 3.08 Å, 3 W (1 at 3.09, 1 at 3.13 and 1 at 3.15 Å) and 1 Zr at 3.12 Å", "Zr3": "12 Mn at 2.87 to 3.15 Å, 1 W at 2.98 Å and 3 Zr (1 at 3.18 and 2 at 3.19 Å)", "W": "12 Mn at 2.79 to 3.08 Å and 4 Zr at 2.98 to 3.15 Å", "Mn1 and Mn6": "6 Mn at 2.43 to 2.68 Å, 5 Zr at 2.91 to 3.15 Å and 1 W at 2.98 to 2.99 Å [icosahedron]", "Mn2 and Mn3": "6 Mn at 2.48 to 2.65 Å, 2 W at 2.87 to 3.08 Å and 4 Zr at 2.87 to 3.06 Å [icosahedron]", "Mn4": "6 Mn at 2.48 to 2.64 Å, 3 W (1 at 2.95, 1 at 3.03 and 1 at 3.04 Å) and 3 Zr (1 at 2.98, 1 at 2.99 and 1 at 3.02 Å) [icosahedron]", "Mn5": "6 Mn at 2.53 to 2.70 Å and 6 Zr at 3.00 to 3.05 Å [icosahedron]", "Mn7": "6 Mn at 2.43 to 2.70 Å, 1 W at 2.79 Å and 5 Zr at 3.00 to 3.05 Å [icosahedron]", "Mn8": "6 Mn at 2.50 to 2.69 Å, 4 Zr (1 at 2.85 and 3 at 2.95 Å) and 2 W at 2.97 and 3.00 Å [icosahedron]"}, "lowest_mixture_of_other_formulas": [{"formula": "ZrMn2", "space_group": "P6_3/mmc", "share_of_atoms": 0.75, "formation_energy_eV_per_atom": -0.171, "structure_is_from": "the Materials Project"}, {"formula": "Mn", "share_of_atoms": 0.167}, {"formula": "W", "share_of_atoms": 0.083}], "energy_above_that_mixture_meV_per_atom": 79}, "notes_on_the_results": {"notes": ["The crystal's relaxation began in space group P3m1 with 12 atoms in the primitive cell, and didn't keep that symmetry.", "The magnetic order is undecided, since the runs disagree on how the lowest states rank.", "A non-collinear magnetic order, of which none was calculated, is likely to be lower.", "Against the structure on which the magnetic orders were first compared, the lowest one's relaxation strains the crystal by up to 1.4% and shifts atoms by up to 0.18 Å."]}, "run_times": {"relaxation_and_ground_state": ["The learned potential PET-OMat, first guess at the structure, which DFT may not use (12 atoms): 12 s on 4 vCPUs (Intel Xeon).", "r²SCAN single point (12 atoms, 75 k-points, spin-polarised): 74 s on 4 vCPUs (AMD EPYC).", "r²SCAN relaxation, 10 runs (spin-polarised): from 16 s (12 atoms, 243 k-points, 2 steps) to 1.8 min (12 atoms, 243 k-points, 7 steps) on 16 vCPUs (AMD EPYC), summing to 12 min.", "r²SCAN single point, 9 runs (12 atoms, 288 k-points, spin-polarised, light settings): 18 to 35 s each on 4 vCPUs (AMD EPYC), summing to 4.0 min.", "r²SCAN single point, 48 runs (spin-polarised): from 19 s (12 atoms, 288 k-points, light settings) to 60 s (12 atoms, 480 k-points) on 16 vCPUs (AMD EPYC), summing to 22 min.", "r²SCAN single point with band energies, 2 runs (12 atoms, 480 k-points, spin-polarised): 2.0 min (bands at 310 k-points) and 2.1 min (bands at 311 k-points) on 16 vCPUs (AMD EPYC).", "r²SCAN single point with density of states (12 atoms, 108 k-points, 864-point k-mesh for the density of states, spin-polarised): 46 s on 16 vCPUs (AMD EPYC).", "r²SCAN+SOC single point with density of states (12 atoms, 108 k-points, 864-point k-mesh for the density of states): 5.0 min on 16 vCPUs (AMD EPYC).", "Together these used 12 vCPU-hours."]}}